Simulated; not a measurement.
{"material": "amorphous Si₅₇H₄₃ at 1.769 g/cm³", "family": "covalent amorphous films", "design": {"base": "Si", "second": "H", "second_percent": 43, "third": null, "third_percent": 0, "fourth": null, "fourth_percent": 0, "packing": 85}, "nominal_atomic_percent": {"H": 43.0, "Si": 57.0}, "method": "One cell of this glass, which learned potentials quenched from the melt and DFT then relaxed. One cell's values scatter about the glass's. Springs hindered gas molecules from forming while it was hot, and where there is Si they also hinder any O from bonding to C or H. The density is an input. So fast a quench leaves far more dangling bonds than a real film has, and the composition may really crystallise or unmix. VASP then calculated the cells in r²SCAN+rVV10 at one k-point, without spin. A cell counts as relaxed if no force is over 0.15 eV/Å. A learned potential proposes how the ions follow a strain or a field, and directions in which it slides are pinned. That can leave one cell's modulus a fifth too high. The moduli are Voigt's averages, an upper bound. Neighbours are counted within 0.4 Å of the sum of their covalent radii but not across four-membered rings, and their means are over the atoms other than hydrogen. The mean bond length averages each kind of bond's median, and leaves out bonds to hydrogen. The formation energy is from the elements' crystals and molecules, whose runs had their own cutoff and k-meshes, with no correction. The electrons' responses are plain r²SCAN's. The spectrum is of independent electrons on a finer mesh, with the empty bands raised by HSE06's shift. The index is at 633 nm, from ε∞ in a finite field, with that spectrum's dispersion. A defect's absorption can pull a cell's index below √ε∞.", "check_against_measurements": {"summary": "Against measurements on deposited films, at their measured densities, this method's mean error, and its root-mean-square error in a change, were: Young's modulus 15% high and 31% (9 cases, and 4 with no value); index 31% high and 76% (10 cases, and 7 with no value); dielectric constant κ 4% low and 23% (13 cases, and 1 with no value). Over amorphous materials of all sorts, they were 1% high and 2% for 50 bond lengths, and 1% high and 13% for 53 coordination numbers. The index did no better than predicting no change. No formation energy or thermal conductivity was compared.", "properties": {"Young's modulus": {"bar": "missed, with an error in a change of 31%, against a bar of 22% and 143% for predicting no change", "least_change_taken_as_resolved": "37%"}, "dielectric constant κ": {"bar": "missed, with an error in a change of 23%, against a bar of 15% and 40% for predicting no change", "least_change_taken_as_resolved": "27%"}, "mean bond length": {"bar": "missed, with an error in a change of 2.7% among films, against a bar of 2% and 22% for predicting no change", "least_change_taken_as_resolved": "4%"}, "mean coordination number": {"bar": "missed, with an error in a change of 13% (15% among films), against a bar of 10% and 69% for predicting no change", "least_change_taken_as_resolved": "17%"}}, "failed": {"refractive index": "an error in a change of 76%, against a bar of 3.5% and 18% for predicting no change"}}, "atoms_in_the_cell": {"H": 62, "Si": 83}, "density_g_per_cm3": 1.769, "youngs_modulus_gpa": 45.659, "mean_coordination": 3.976, "mean_bond_length_angstrom": 2.344, "formation_energy_ev_per_atom": 0.164, "pressure_gpa": 0.7, "bulk_modulus_gpa": 31.379, "shear_modulus_gpa": 18.155, "failures": [], "structure_from_the_learned_potential": {"cubic_cell_side_angstrom": 13.097, "positions_angstrom": {"H": [[5.184, 11.219, 7.159], [6.053, 9.217, 6.182], [12.793, 0.936, 1.753], [4.465, 0.017, 5.388], [4.988, 9.005, 8.247], [10.017, 3.47, 12.995], [6.892, 0.855, 3.689], [11.611, 1.958, 12.131], [3.223, 8.493, 7.438], [7.908, 8.726, 0.108], [9.667, 9.377, 4.254], [5.684, 9.043, 1.552], [9.313, 11.04, 10.223], [2.141, 12.775, 4.618], [6.612, 6.625, 6.557], [9.349, 8.99, 10.288], [8.143, 10.501, 6.547], [12.687, 11.99, 1.061], [2.73, 9.837, 12.039], [5.152, 4.025, 5.153], [8.82, 3.548, 10.965], [8.784, 9.063, 2.288], [12.013, 2.089, 3.323], [3.783, 4.53, 12.71], [9.911, 13.054, 1.194], [12.257, 7.997, 9.781], [6.995, 1.932, 12.067], [11.277, 10.598, 9.067], [10.117, 11.39, 2.912], [7.121, 4.856, 4.772], [1.4, 6.124, 11.582], [2.414, 11.69, 2.292], [6.703, 12.727, 12.681], [11.331, 12.543, 11.767], [10.436, 10.497, 12.222], [1.879, 0.236, 1.456], [3.953, 1.182, 1.791], [9.036, 1.036, 11.475], [5.904, 6.758, 2.214], [4.672, 12.178, 2.877], [8.689, 2.797, 1.547], [5.34, 7.453, 4.393], [4.186, 7.227, 12.455], [4.676, 5.886, 11.53], [4.244, 8.707, 10.474], [4.091, 3.767, 7.316], [4.637, 2.695, 10.859], [7.131, 1.252, 1.269], [10.53, 6.485, 2.872], [11.769, 9.423, 3.196], [4.574, 4.069, 1.942], [6.39, 3.602, 0.593], [6.156, 11.274, 4.973], [8.492, 3.761, 6.413], [3.129, 6.67, 10.401], [6.693, 10.764, 11.722], [5.48, 0.747, 10.512], [8.339, 8.232, 5.89], [4.935, 10.531, 12.956], [2.547, 10.189, 7.974], [11.667, 12.659, 4.352], [8.053, 11.608, 1.71]], "Si": [[1.767, 11.414, 8.294], [11.8, 4.84, 10.359], [0.628, 10.943, 10.303], [1.076, 0.774, 11.154], [12.586, 4.223, 1.066], [9.121, 4.338, 12.192], [1.043, 9.947, 5.114], [11.267, 8.472, 6.864], [10.378, 6.878, 8.2], [8.125, 4.985, 3.688], [8.317, 11.822, 9.435], [6.6, 5.824, 7.812], [2.767, 5.945, 9.168], [4.157, 1.323, 0.321], [1.065, 7.376, 12.32], [10.279, 6.249, 11.518], [9.12, 7.555, 9.979], [3.688, 11.073, 2.699], [1.334, 0.932, 4.501], [2.737, 6.16, 5.562], [8.939, 0.907, 9.992], [12.433, 0.182, 5.481], [11.526, 9.549, 12.584], [8.609, 8.038, 1.231], [1.444, 3.077, 11.173], [8.981, 11.553, 7.194], [8.678, 0.552, 6.138], [11.77, 3.457, 6.761], [12.22, 12.757, 10.588], [7.331, 2.351, 9.05], [6.299, 10.98, 10.302], [8.379, 0.851, 3.832], [6.435, 1.027, 13.084], [11.803, 4.743, 4.817], [0.527, 6.195, 4.752], [9.189, 12.364, 2.294], [11.398, 3.389, 2.958], [3.327, 4.508, 2.641], [7.271, 6.253, 1.913], [11.148, 10.652, 7.586], [12.682, 6.541, 0.907], [3.193, 7.863, 0.253], [8.282, 4.141, 7.838], [0.745, 7.277, 2.727], [3.365, 0.066, 8.427], [11.098, 1.113, 9.137], [9.663, 8.243, 5.216], [1.684, 1.527, 9.083], [0.945, 4.534, 9.398], [3.694, 4.185, 4.898], [3.875, 7.684, 4.205], [3.372, 9.91, 4.692], [3.036, 12.9, 12.039], [6.668, 1.386, 7.098], [2.244, 7.38, 7.464], [0.09, 10.608, 0.835], [1.596, 3.404, 1.578], [4.468, 9.698, 0.992], [7.11, 4.822, 0.123], [2.559, 2.427, 5.861], [0.907, 3.056, 7.523], [3.003, 3.28, 12.843], [4.602, 4.697, 8.358], [5.459, 8.925, 9.644], [1.077, 1.235, 2.19], [1.821, 10.973, 12.323], [6.063, 5.457, 11.278], [5.6, 3.519, 10.078], [9.071, 2.958, 2.971], [4.627, 12.641, 10.308], [0.339, 7.983, 6.222], [4.402, 0.98, 6.529], [10.568, 4.615, 8.382], [10.035, 6.175, 4.254], [0.074, 11.45, 6.655], [10.698, 7.55, 0.299], [5.317, 10.466, 5.893], [12.916, 8.817, 10.858], [6.867, 7.056, 9.769], [2.979, 6.79, 2.273], [0.148, 9.522, 2.963], [12.326, 3.259, 12.031], [10.858, 1.321, 6.813]]}}, "structure_relaxed_by_dft": {"cubic_cell_side_angstrom": 13.097, "positions_angstrom": {"H": [[5.092, 11.227, 7.19], [5.986, 9.211, 6.223], [12.79, 0.977, 1.753], [4.413, 0.007, 5.413], [4.896, 8.969, 8.355], [10.086, 3.531, 13.047], [6.909, 0.918, 3.657], [11.585, 1.989, 12.166], [3.253, 8.522, 7.425], [7.9, 8.552, 13.064], [9.547, 9.348, 4.206], [5.75, 8.917, 1.354], [9.274, 11.001, 10.183], [2.131, 12.77, 4.636], [6.577, 6.628, 6.531], [9.366, 9.019, 10.352], [8.205, 10.476, 6.494], [12.361, 12.073, 1.161], [2.54, 9.876, 12.491], [5.166, 4.027, 5.14], [8.883, 3.521, 10.977], [8.654, 9.12, 2.177], [12.065, 2.098, 3.36], [3.832, 4.559, 12.718], [9.828, 13.033, 1.136], [12.238, 8.032, 9.805], [7.005, 1.882, 12.07], [11.268, 10.596, 9.085], [10.153, 11.412, 2.898], [7.153, 4.824, 4.779], [1.306, 6.044, 11.527], [2.483, 11.6, 2.123], [6.694, 12.68, 12.756], [11.317, 12.48, 11.721], [10.366, 10.445, 12.168], [1.892, 0.21, 1.507], [3.952, 1.234, 1.837], [9.006, 0.99, 11.472], [5.896, 6.683, 2.225], [4.779, 12.039, 2.688], [8.731, 2.774, 1.529], [5.353, 7.483, 4.342], [4.164, 6.92, 12.501], [4.722, 5.865, 11.447], [4.313, 8.671, 10.649], [4.103, 3.763, 7.338], [4.692, 2.71, 10.893], [7.145, 1.262, 1.301], [10.538, 6.489, 2.851], [11.694, 9.43, 3.252], [4.587, 4.178, 1.944], [6.406, 3.579, 0.545], [6.158, 11.288, 5.016], [8.562, 3.717, 6.407], [3.155, 6.688, 10.413], [6.747, 10.812, 11.716], [5.481, 0.751, 10.592], [8.324, 8.18, 5.921], [4.884, 10.443, 12.81], [2.599, 10.234, 7.939], [11.68, 12.622, 4.356], [8.018, 11.564, 1.782]], "Si": [[1.798, 11.429, 8.326], [11.795, 4.852, 10.333], [0.638, 10.945, 10.324], [1.025, 0.776, 11.155], [12.621, 4.215, 1.057], [9.16, 4.331, 12.2], [1.043, 9.996, 5.105], [11.259, 8.523, 6.816], [10.52, 6.943, 8.264], [8.155, 4.956, 3.692], [8.307, 11.832, 9.4], [6.615, 5.82, 7.783], [2.801, 5.979, 9.161], [4.168, 1.347, 0.362], [1.053, 7.31, 12.288], [10.295, 6.258, 11.52], [9.162, 7.588, 9.996], [3.747, 10.962, 2.565], [1.323, 0.938, 4.523], [2.75, 6.177, 5.537], [8.99, 0.896, 9.982], [12.404, 0.202, 5.484], [11.49, 9.562, 12.593], [8.58, 8.014, 1.188], [1.522, 3.085, 11.106], [8.986, 11.557, 7.163], [8.69, 0.57, 6.132], [11.758, 3.466, 6.745], [12.196, 12.734, 10.538], [7.367, 2.326, 9.038], [6.301, 11.0, 10.304], [8.397, 0.863, 3.825], [6.446, 1.0, 0.02], [11.827, 4.772, 4.814], [0.533, 6.244, 4.74], [9.174, 12.351, 2.29], [11.445, 3.392, 2.964], [3.315, 4.549, 2.646], [7.279, 6.22, 1.923], [11.159, 10.692, 7.601], [12.68, 6.54, 0.911], [3.199, 7.723, 0.187], [8.302, 4.139, 7.822], [0.706, 7.348, 2.727], [3.377, 0.1, 8.475], [11.178, 1.296, 9.206], [9.627, 8.242, 5.2], [1.668, 1.559, 9.114], [0.956, 4.577, 9.363], [3.704, 4.198, 4.901], [3.882, 7.711, 4.189], [3.372, 9.942, 4.643], [2.998, 12.944, 12.087], [6.656, 1.356, 7.111], [2.269, 7.409, 7.439], [13.001, 10.758, 0.893], [1.637, 3.394, 1.556], [4.498, 9.56, 0.846], [7.135, 4.808, 0.111], [2.55, 2.45, 5.877], [0.883, 3.076, 7.516], [3.048, 3.303, 12.815], [4.628, 4.69, 8.375], [5.46, 8.913, 9.723], [1.084, 1.235, 2.204], [1.685, 11.085, 12.447], [6.128, 5.457, 11.243], [5.654, 3.504, 10.08], [9.119, 2.943, 2.955], [4.616, 12.652, 10.368], [0.343, 8.027, 6.218], [4.376, 0.987, 6.544], [10.59, 4.671, 8.359], [10.049, 6.179, 4.239], [0.091, 11.494, 6.682], [10.694, 7.546, 0.312], [5.281, 10.484, 5.916], [12.923, 8.826, 10.891], [6.917, 7.068, 9.739], [2.936, 6.831, 2.281], [0.065, 9.592, 2.975], [12.374, 3.239, 11.991], [10.847, 1.326, 6.859]]}}, "run_times": ["melt and quenches on learned NEPs in LAMMPS, and an anneal on PET-MAD-S 1.6, 6 runs (144 to 145 atoms): 3,281 to 8,587 s each on 4 vCPUs (AMD EPYC, Intel Xeon).", "r²SCAN+rVV10 relaxation in VASP, 6 runs (144 to 145 atoms): 271 to 1,082 s each on 16 vCPUs (AMD EPYC, Intel Xeon).", "r²SCAN response to a field in VASP, 3 runs (144 atoms): 490 to 1,138 s each on 16 vCPUs (AMD EPYC, Intel Xeon).", "r²SCAN response to a field in VASP (again, by damped steps, as the Born charges had missed their sum rule) (144 atoms): 2,029 s on 16 vCPUs (AMD EPYC).", "r²SCAN+rVV10 force constants in VASP, 3 runs (144 atoms): 538 to 774 s each on 16 vCPUs (AMD EPYC).", "r²SCAN+rVV10 elastic constants in VASP, 6 runs (144 to 145 atoms): 697 to 1,214 s each on 16 vCPUs (AMD EPYC, Intel Xeon).", "HSE06 levels in VASP, 4 runs (144 atoms): 65 to 124 s each on 16 vCPUs (AMD EPYC, Intel Xeon).", "r²SCAN optical spectrum in VASP, 4 runs (144 atoms): 289 to 377 s each on 16 vCPUs (AMD EPYC, Intel Xeon).", "r²SCAN response to a field in VASP, with no result: 76 s on 16 vCPUs (AMD EPYC)."]}